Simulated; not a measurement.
{"formula": "PbGa2Sb2O7", "space_group": "R32", "property": "spin–orbit splittings at the band edges", "method": {"name": "r²SCAN with spin–orbit coupling", "program": "dft", "known_error": "In our tests on 11 semiconductors with no atom heavier than tellurium, r²SCAN's split-off energies were typically 5% under the measured ones (in Carrier and Wei, arXiv:cond-mat/0403409), while its gaps are usually too narrow, and its spin splittings have had only one test against measurement (Sakano et al., arXiv:1205.3005)."}, "notes": ["The bands, and so the gap, were made self-consistent with spin–orbit coupling, with no atom moved.", "Coordinates of k are in the reciprocal axes of the conventional cell.", "The remaining notes are on the crystal's structure and ground state.", "The gap in r²SCAN is typically 20 to 30% too narrow, by our tests."], "values": {"r²SCAN_gap_without_the_coupling_eV": 3.08, "r²SCAN_gap_with_the_coupling_eV": 2.98, "valence_top_at": "zone-boundary point k = (0, 0, 1.5)", "conduction_bottom_at": "near k = (0.32, 0.32, 0.75)", "valence_spin_splitting_meV": 0, "valence_spin_splitting_coefficient_α_eV_Å": 0.08, "conduction_spin_splitting_meV": 33}, "structure": {"cell": {"a": 5.452, "c": 23.864}, "sites": [["Pb", "3a", 0, 0, 0], ["Ga", "6c", 0, 0, 0.4247], ["Sb", "6c", 0, 0, 0.2231], ["O", "3b", 0, 0, 0.5], ["O", "18f", 0.0102, 0.6234, 0.9342]], "relaxed_in": "r²SCAN", "starting_structure": "a calculated one, made by putting other elements into a structure from the Materials Project or the Crystallography Open Database and relaxing it with the learned potential PET-OMat"}, "ground_state": {"method": "r²SCAN", "program": "dft", "energy_above_hull_meV_per_atom": 48, "magnetic_order": "none"}, "notes_on_the_results": {"notes": ["Without the coupling, neither edge is a threefold level that lies clear of the other bands, so no split-off energy is given.", "Spins at the valence edge: the band's two branches lie within 1 meV of each other. Near the zone-boundary point k = (0, 0, 1.5) they part by 2αk, with a linear coefficient α of 0.08 eV Å across [0 0 1] and next to nothing along it. The spins point towards the point or away from it, in a radial pattern. Their component along any one axis makes up at most 49% of their squared length, with each direction of k weighted by its splitting squared. Rashba's pattern makes up 0% of the spins' squared length, with the same weights.", "Spins at the conduction edge: the band's two branches lie 33 meV apart. The edge is a valley away from the k-points at which time reversal makes them meet, so it has no linear coefficient. Of such points the band comes nearest to the edge at Γ, 228 meV higher, near which its branches part by 2αk, with α of 0.85 eV Å across [0 0 1] and 0.29 along it."]}, "run_times": {"this_property": ["r²SCAN+SOC single point with band energies (12 atoms, 49 k-points, with a search for the band edges over many further k-points): 37 s on 16 vCPUs (Intel Xeon)."]}}